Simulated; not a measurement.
{"formula": "Na2Ag3Cl8", "space_group": "C2/m", "property": "band gap", "method": {"name": "HSE06, without phonons or spin–orbit coupling", "program": "dft", "known_error": "We have no test on such magnets, and in our tests on 44 magnetic insulators of 3d metals HSE06 missed the measured gap by 0.7 eV on average."}, "notes": ["Whether the gap is direct is judged in the zone of the magnetic cell, which is twice as large as the crystal's primitive cell and folds its bands.", "The remaining notes are on the crystal's structure and ground state.", "Without a U, r²SCAN+rVV10 can turn an insulating oxide or halide with moments into a metal.", "r²SCAN+rVV10 can give a metal moments that are too large, or that the real one lacks, and can choose the wrong order."], "caution": "The crystal's structure or ground state is in some doubt; see the notes after the results.", "values": {"band_gap_eV": 0.22, "gap_type": "indirect", "least_direct_gap_eV": 0.53, "sizes_of_the_largest_moments_within_atomic_spheres_μB": {"Ag": 0.43, "Cl": 0.24}}, "structure": {"cell": {"a": 13.396, "b": 7.166, "c": 6.941, "beta": 104.85}, "sites": [["Na", "4i", 0.2623, 0, 0.8308], ["Ag", "2a", 0, 0, 0], ["Ag", "4h", 0, 0.2527, 0.5], ["Cl", "4i", 0.1182, 0, 0.4425], ["Cl", "4i", 0.3782, 0, 0.5434], ["Cl", "8j", 0.1124, 0.2368, 0.9245]], "relaxed_in": "r²SCAN+rVV10", "starting_structure": "a calculated one from the Alexandria database"}, "ground_state": {"method": "r²SCAN+rVV10", "program": "dft", "energy_above_hull_meV_per_atom": 39, "band_gap_eV": 0.0, "magnetic_order": "antiferromagnetic", "kind_of_order_is_decided_in_this_method": false}, "notes_on_the_results": {"notes": ["The remaining notes are on the crystal's structure and ground state.", "The magnetic order is undecided, since the lowest states are too close to rank with confidence."]}, "run_times": {"this_property": ["HSE06 single point with band energies, 2 runs (26 atoms, 24 k-points, bands at 5 k-points, spin-polarised): 46 to 94 s each on 32 vCPUs.", "PBEsol+U single point (26 atoms, 4 k-points, spin-polarised): 12 s on 4 vCPUs (Intel Xeon).", "HSE06 single point (26 atoms, 24 k-points, spin-polarised): 51 s on 32 vCPUs (Intel Xeon).", "Together these used 1.7 vCPU-hours."]}}